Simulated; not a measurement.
{"formula": "TiSe2", "space_group": "R-3m", "property": "one free layer's structure and bands, and the energy to peel it off the crystal", "method": {"name": "r²SCAN+rVV10", "program": "dft", "known_error": "In our tests its exfoliation energies lay within the wide scatter of measurements for three crystals and 35% under the one measurement for a fourth, and of gapless layers only graphene has been compared, whose work function it put 0.3 eV too low."}, "notes": ["The layer's values leave out spin–orbit coupling.", "The shortest contact between the crystal's layers is Se–Se.", "The layer was relaxed with about 14 Å of vacuum between its images, keeping its symmetry, and wasn't tested for distortions or unstable vibrations. Its cell is converged to about 0.3% by its stress, with any steps made between relaxations in fixed cells.", "The space group and the ground state are the bulk crystal's, as are the sizes of the errors in the later notes, though their warnings about the method hold for the layer too."], "caution": "Some of these results are doubtful; see the notes after them.", "structure": {"free_layer": {"layer_group_in_its_standard_setting": "p-3m1", "cell": {"a": 3.541, "b": 3.541, "gamma": 120.0}, "columns": ["element", "x", "y", "height_Å"], "atoms": [["Ti", 0.0, 0.0, 0.0], ["Se", 0.6667, 0.3333, -1.522], ["Se", 0.3333, 0.6667, 1.522]], "relaxed_in": "r²SCAN+rVV10"}, "bulk_crystal": {"cell": {"a": 3.541, "c": 18.834}, "sites": [["Ti", "3a", 0, 0, 0], ["Se", "6c", 0, 0, 0.2524]], "relaxed_in": "r²SCAN+rVV10", "starting_structure": "a calculated one from the Alexandria database"}}, "values": {"exfoliation_energy_meV_per_Å2": 19.0, "exfoliation_energy_meV_per_atom": 69, "exfoliation_energy_from_a_better_stacking_meV_per_Å2": 21.8, "layer_band_gap_eV": 0.0, "layer_band_overlap_eV": 0.24, "layer_work_function_eV": 5.46, "layer_magnetic_order": "none", "layer_thickness_between_outermost_nuclei_Å": 3.04, "layer_strain_when_freed_percent": 0.0, "layer_spacing_in_the_crystal_Å": 6.28, "shortest_contact_between_layers_Å": 3.82}, "ground_state": {"method": "r²SCAN+rVV10", "program": "dft", "energy_above_hull_meV_per_atom": 11, "magnetic_order": "none"}, "notes_on_the_results": {"notes": ["By an estimate from runs of rigid layers, the crystal would gain 2.8 meV/Å² by sliding its layers to another stacking.", "The layer's bands overlap only slightly, and the method makes gaps too narrow, so the real layer may have one.", "The remaining notes are on the crystal's structure and ground state.", "The crystal's relaxation began in space group C2/m with 3 atoms in the primitive cell, and ended within 0.03 Å of the higher symmetry of space group R-3m.", "The crystal lies 11 meV per atom above another structure of this formula, in space group P-3m1."]}, "run_times": {"this_property": ["r²SCAN+rVV10 single point, 5 runs (3 atoms, 2,816 k-points): 12 to 18 s each on 16 vCPUs (AMD EPYC), summing to 73 s.", "r²SCAN+rVV10 single point, 4 runs (3 atoms, 256 k-points, cell with vacuum): from 6 s to 13 s (spin-polarised) on 4 vCPUs (AMD EPYC), summing to 39 s.", "r²SCAN+rVV10 relaxation in a fixed cell, 2 runs (3 atoms, 256 k-points, cell with vacuum): 11 s (3 steps) and 11 s (4 steps) on 4 vCPUs (AMD EPYC).", "r²SCAN+rVV10 single point with band energies, 2 runs (3 atoms, 256 k-points, cell with vacuum): 11 s (bands at 33 k-points) and 22 s (bands at 168 k-points) on 4 vCPUs (AMD EPYC).", "r²SCAN+rVV10 single point with band energies (3 atoms, 256 k-points, bands at 437 k-points, cell with vacuum): 11 s on 16 vCPUs (AMD EPYC).", "Together these used 29 vCPU-minutes."]}}